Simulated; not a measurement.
{"formula": "Y2MnCoGe2C", "space_group": "Cm", "property": "Bader charges", "method": {"name": "r²SCAN, with Bader's analysis of the density", "program": "our DFT code", "known_error": "In our tests on over 100 crystals, our DFT code's and VASP's mean charges of an element differed by 0.01 e in the median, and by about 0.3 e at most, in perchlorates, where our DFT code's match a calculation with all the electrons."}, "notes": ["Sites are numbered by element in the order of the structure's list, and are given only where an element's atoms differ by 0.05 e or more.", "A Bader charge is not an oxidation state: in a salt it's usually smaller, and in an alloy it also counts how the atoms share the space.", "Our own script averages the atoms' charges, and gives any maximum of the density on a bond between two like atoms of a non-metal or metalloid to those atoms.", "Electrons between the atoms, as in an electride, count as an atom's unless the density has a maximum there.", "The remaining notes are on the crystal's structure and ground state.", "r²SCAN puts the magnetic metals Cr, Fe and Co too low in energy beside many of their compounds, so one that has been made can seem unstable, most of all where that element is among its competing phases.", "r²SCAN can give a metal moments that are too large, or that the real one lacks, and can choose the wrong order."], "values": {"mean_charges_e": {"Y": 1.72, "Mn": 0.46, "Co": -0.11, "Ge": -1.09, "C": -1.62}, "charges_of_unlike_sites_e": {"Ge1": -1.0, "Ge2": -1.18}, "mean_basin_volumes_Å3": {"Y": 15.0, "Mn": 12.8, "Co": 13.8, "Ge": 22.5, "C": 14.2}}, "structure": {"cell": {"a": 10.789, "b": 3.909, "c": 6.907, "beta": 127.31}, "sites": [["Y", "2a", 0, 0, 0], ["Y", "2a", 0.1257, 0, 0.579], ["Mn", "2a", 0.3659, 0, 0.206], ["Co", "2a", 0.7592, 0, 0.3723], ["Ge", "2a", 0.4054, 0, 0.5962], ["Ge", "2a", 0.7087, 0, 0.975], ["C", "2a", 0.5659, 0, 0.2927]], "relaxed_in": "r²SCAN", "starting_structure": "a calculated one from the Open Quantum Materials Database"}, "ground_state": {"method": "r²SCAN", "program": "our DFT code", "energy_above_hull_meV_per_atom": 8, "magnetic_order": "antiferromagnetic"}, "run_times": {"this_property": ["Our DFT code, r²SCAN single point with Bader charges (14 atoms, 432 k-points, spin-polarised): 1.7 min on 16 vCPUs (AMD EPYC)."]}}